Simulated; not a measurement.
{"formula": "La2NiRh2", "space_group": "Cmce", "property": "Bader charges", "method": {"name": "r²SCAN, with Bader's analysis of the density", "program": "our DFT code", "known_error": "In our tests on over 100 crystals, our DFT code's and VASP's mean charges of an element differed by 0.01 e in the median, and by about 0.3 e at most, in perchlorates, where our DFT code's match a calculation with all the electrons."}, "notes": ["A Bader charge is not an oxidation state: in a salt it's usually smaller, and in an alloy it also counts how the atoms share the space.", "Our own script averages the atoms' charges, and gives any maximum of the density on a bond between two like atoms of a non-metal or metalloid to those atoms.", "Electrons between the atoms, as in an electride, count as an atom's unless the density has a maximum there."], "structure": {"cell": {"a": 5.764, "b": 9.436, "c": 7.588}, "sites": [["La", "8f", 0, 0.159, 0.4], ["Ni", "4a", 0, 0, 0], ["Rh", "8e", 0.25, 0.4023, 0.25]], "relaxed_in": "r²SCAN", "starting_structure": "a calculated one, made by putting other elements into a structure from the Materials Project or the Crystallography Open Database and relaxing it with the learned potential PET-OMat"}, "values": {"mean_charges_e": {"La": 1.32, "Ni": -0.43, "Rh": -1.11}, "mean_basin_volumes_Å3": {"La": 21.4, "Ni": 17.3, "Rh": 21.6}}, "ground_state": {"method": "r²SCAN", "program": "our DFT code", "energy_above_hull_meV_per_atom": 53, "magnetic_order": "none"}, "run_times": {"this_property": ["Our DFT code, r²SCAN single point with Bader charges (10 atoms, 480 k-points): 53 s on 4 vCPUs (AMD EPYC)."]}}